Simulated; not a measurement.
{"formula": "K4Ce3ZrS8", "space_group": "R-3m", "property": "band gap", "method": {"name": "HSE06, without phonons or spin–orbit coupling", "program": "dft", "known_error": "We have no test on such magnets, and in our tests on 44 magnetic insulators of 3d metals HSE06 missed the measured gap by 0.7 eV on average."}, "notes": ["Whether the gap is direct is left open, since the calculated cell is nearly 4 copies of a smaller one, whose bands it folds together.", "The remaining notes are on the crystal's structure and ground state.", "r²SCAN leaves the 4f electron of trivalent Ce at the Fermi level, which can make an insulator a metal. A partly filled 4f shell has several states in r²SCAN, and a calculation can end in one that is up to 0.1 eV per atom above the lowest.", "r²SCAN+rVV10 can give a metal moments that are too large, or that the real one lacks, and can choose the wrong order."], "caution": "The crystal's structure or ground state is in some doubt; see the notes after the results.", "structure": {"cell": {"a": 8.221, "c": 21.818}, "sites": [["K", "3a", 0, 0, 0], ["K", "9e", 0.5, 0, 0], ["Ce", "9d", 0.5, 0, 0.5], ["Zr", "3b", 0, 0, 0.5], ["S", "6c", 0, 0, 0.2389], ["S", "18h", 0.1565, 0.8435, 0.5681]], "relaxed_in": "r²SCAN+rVV10", "starting_structure": "a calculated one from the Alexandria database"}, "values": {"band_gap_eV": 0.32, "gap_type": null, "least_direct_gap_eV": null}, "ground_state": {"method": "r²SCAN+rVV10", "program": "dft", "energy_above_hull_meV_per_atom": 37, "band_gap_eV": 0.0, "magnetic_order": "ferromagnetic", "kind_of_order_is_decided_in_this_method": false}, "notes_on_the_results": {"notes": ["The remaining notes are on the crystal's structure and ground state.", "The magnetic order is undecided, since the lowest states are too close to rank with confidence.", "The Zr ions lie on a symmetry axis and, by a rough count from the net moment, may have their d level partly filled, and no run started from a Jahn–Teller distortion that alternates from ion to ion. So r²SCAN+rVV10 could have missed a gap that needs such a distortion, or an order of the orbitals or charges."]}, "run_times": {"this_property": ["HSE06 single point with band energies, with its SCF unconverged, 2 runs (16 atoms, 50 k-points, bands at 5 k-points, spin-polarised): 84 s to 1.8 min each on 16 vCPUs.", "PBEsol+U single point, 2 runs (16 atoms, 9 k-points, spin-polarised): 33 s to 5.8 min each on 4 vCPUs (Intel Xeon).", "PBEsol+U search for the lowest filling of the orbitals (16 atoms, 9 k-points, spin-polarised, light settings): 70 s on 4 vCPUs (Intel Xeon).", "HSE06 single point with band energies, 4 runs (16 atoms, 50 k-points, spin-polarised): from 4.9 min (bands at 5 k-points) to 20 min (bands at 19 k-points) on 32 vCPUs, summing to 53 min.", "Together these used 30 vCPU-hours."]}}